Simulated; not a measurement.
{"material": "VNi₂ on c-BN(110)", "family": "contacts to nitride semiconductors", "design": {"semiconductor": "c-BN", "face": "(110)", "contact": "VNi2"}, "name": "VNi₂ on c-BN(110)", "semiconductor": "c-BN", "semiconductor_face": "(110)", "contact": "VNi2", "contact_structure": "relaxed from COD 1523674", "contact_space_group": "Immm", "spin": "none, so any magnetic order is left out", "terminating_element": null, "segregated_element": null, "method": "Periodic cells of alternating semiconductor and contact, each with two interfaces and its own orientation of the contact, which takes the strain. The learned potential PET-MAD chose each cell's endings and arrangement. Our DFT code then relaxed all but the semiconductor's middle in r²SCAN (PAW, 480 eV). A barrier joins r²SCAN's Fermi level to the bulk's HSE06 band edges through the electrostatic potential in that middle, with spin–orbit coupling in the valence edge. It and the interface energy are means of the cell's two interfaces. The interface energy is against the bulk semiconductor and the strained contact, whose strain energy is the learned potential's, at the chemical potentials given, which are in the middle of any range that is left free, and against the pure element for any added atoms. That with no reservoir has each cell at the potentials that favour it least, of those that the two crystals allow. A relaxation has settled once its forces are under 0.12 eV/Å and the next step promises under 0.03 eV, or once they are under 0.35 eV/Å and two steps have gained under 0.03 eV.", "check_against_measurements": {"summary": "This method failed its comparison with measurements on such contacts. Against published electron barriers of 13 contacts on GaN and AlN, it was 1.16 eV off (root mean square), though studies of n-type and p-type layers differ by more than that among themselves. Within one study, the difference between two contacts was 1.00 eV off, which is worse than the 0.42 eV of predicting none. AlGaN₂, BN, most compounds and interface energies are unchecked. That comparison came before the search was made to favour stoichiometric faces, and a rerun of most of its cases was still worse than predicting none. The calculated gaps of GaN and AlN are 3.15 and 5.61 eV, against a measured 3.43 (Liu et al., MRS Proceedings) and 6.02 (Physical Review B 82, 075208, 2010). So these values are this method's, and aren't known to be a real contact's.", "properties": {}}, "notes": ["every interface is clean and at 0 K; the search lets the outer 3 to 4 Å of each crystal mix, which for a reactive metal can take up most or all of the contact, as that may be only 11 Å thick", "the search is short and can miss the lowest arrangement, and the barriers have no image lowering or band bending", "the k-mesh is shifted to leave out the zone's centre, so states at a band's very edge aren't sampled; a negative barrier means that the Fermi level lies in the band, and its size is rough", "VASP supplied the band edges' small steps from the k-mesh to the true extrema, and the spin–orbit shift", "in choosing the cells, any more or less N than a stoichiometric face has was priced at whichever end of the semiconductor's range of chemical potentials favours it least"], "electron_barrier_eV": 2.94, "hole_barrier_eV": 2.84, "hse06_band_gap_eV": 5.78, "interface_energy_J_per_m2": 3.46, "interface_energy_with_no_reservoir_J_per_m2": 3.61, "values_are": "means over the cells", "cells_without_a_result": 0, "barrier_standard_error_eV": 0.19, "barrier_standard_error_is": "from the 0.27 eV by which such a contact's cells usually scatter", "chemical_potentials_against_the_elements_eV": {"B": -1.32, "N": -1.32, "V": -0.34, "Ni": -0.17}, "cells": [{"contact_face": "(001)", "contact_strains_percent": [2.2, 2.2], "area_angstrom2": 27.7, "formula": "B45N45Ni18V12", "electron_barrier_eV": 2.84, "hole_barrier_eV": 2.94, "interface_energy_J_per_m2": 3.47, "k_mesh": [6, 4, 1], "largest_force_eV_per_angstrom": 0.212, "relaxation_settled": true, "thickest_mixed_layer_angstrom": 0.0, "contact_atoms": 30, "contact_atoms_over_3.6_angstrom_from_the_semiconductors": 18, "structure_from_the_learned_potential": {"lattice_angstrom": [[2.555, 3.613, 0.0], [-5.11, 3.613, 0.0], [1.259, 1.8, 32.581]], "species": ["Ni", "Ni", "Ni", "Ni", "Ni", "Ni", "V", "V", "V", "N", "N", "N", "B", "B", "B", "B", "N", "B", "B", "N", "N", "B", "N", "N", "B", "B", "N", "B", "B", "N", "B", "N", "N", "N", "N", "N", "B", "B", "B", "N", "N", "N", "B", "B", "B", "N", "N", "N", "B", "B", "B", "N", "N", "N", "B", "B", "B", "N", "N", "N", "B", "B", "B", "N", "N", "N", "B", "B", "B", "N", "N", "B", "N", "B", "B", "N", "N", "N", "B", "B", "B", "B", "B", "B", "N", "N", "N", "N", "B", "N", "N", "B", "B", "B", "B", "B", "N", "N", "N", "V", "V", "V", "Ni", "Ni", "Ni", "Ni", "Ni", "Ni", "V", "V", "V", "Ni", "Ni", "Ni", "Ni", "Ni", "Ni", "V", "V", "V"], "cartesian_positions_angstrom": [[-3.819, 3.889, -12.585], [-1.264, 3.889, -12.585], [1.291, 3.889, -12.585], [-2.545, 5.697, -11.322], [-2.545, 2.084, -11.322], [0.01, 2.084, -11.322], [-3.829, 3.897, -10.135], [-1.274, 3.897, -10.136], [1.281, 3.897, -10.136], [-3.83, 4.481, -8.248], [-1.275, 4.484, -8.251], [1.278, 4.481, -8.248], [0.002, 0.077, -8.216], [-2.551, 3.69, -8.215], [0.001, 3.689, -8.217], [1.278, 1.822, -7.033], [-2.553, 6.308, -7.041], [-1.277, 5.433, -7.034], [-1.276, 1.819, -7.032], [-2.555, 2.695, -7.038], [-0.0, 2.697, -7.039], [0.001, -0.003, -5.74], [-3.83, 4.513, -5.75], [-1.275, 4.518, -5.747], [-2.55, 3.611, -5.735], [-0.001, 3.607, -5.735], [-1.28, 0.899, -5.744], [1.277, 1.799, -4.467], [-1.28, 5.415, -4.464], [-2.558, 6.318, -4.474], [-1.277, 1.801, -4.464], [-2.557, 2.701, -4.472], [-0.001, 2.701, -4.47], [-1.278, 4.517, -3.194], [-3.832, 4.517, -3.194], [-1.278, 0.903, -3.194], [-2.555, 3.613, -3.194], [-5.11, 3.613, -3.194], [0.0, 3.613, -3.194], [-2.555, 2.71, -1.916], [-2.555, 6.323, -1.916], [0.0, 2.71, -1.916], [-1.278, 5.42, -1.916], [1.278, 1.807, -1.916], [-1.278, 1.807, -1.916], [-1.278, 4.517, -0.639], [-3.832, 4.517, -0.639], [-1.278, 0.903, -0.639], [-2.555, 3.613, -0.639], [0.0, 0.0, -0.639], [0.0, 3.613, -0.639], [-2.555, 2.71, 0.639], [-2.555, 6.323, 0.639], [0.0, 2.71, 0.639], [-1.278, 5.42, 0.639], [-3.832, 5.42, 0.639], [-1.278, 1.807, 0.639], [-1.278, 4.517, 1.916], [-3.832, 4.517, 1.916], [-1.278, 0.903, 1.916], [-2.555, 3.613, 1.916], [-5.11, 3.613, 1.916], [0.0, 3.613, 1.916], [-2.555, 2.71, 3.194], [-2.555, 6.323, 3.194], [0.0, 2.71, 3.194], [-1.278, 5.42, 3.194], [1.278, 1.807, 3.194], [-1.278, 1.807, 3.194], [-1.285, 4.513, 4.47], [-1.282, 0.895, 4.469], [-2.559, 3.614, 4.466], [-3.838, 4.511, 4.468], [-0.007, 3.614, 4.466], [-0.002, -0.003, 4.467], [-2.553, 2.706, 5.739], [0.003, 2.703, 5.74], [-2.553, 6.32, 5.745], [-1.274, 5.418, 5.739], [-1.276, 1.803, 5.74], [1.282, 1.8, 5.742], [-2.552, 3.609, 7.004], [0.005, 3.614, 7.002], [-5.111, 3.616, 7.005], [-1.277, 0.904, 7.021], [-1.276, 4.511, 7.014], [-3.83, 4.509, 7.02], [-2.549, 2.691, 8.304], [-1.274, 5.432, 8.297], [-2.556, 6.302, 8.296], [-0.0, 2.69, 8.298], [-1.274, 1.816, 8.304], [1.277, 1.816, 8.3], [-2.56, 3.701, 9.471], [-0.004, 0.075, 9.473], [0.0, 3.695, 9.471], [-3.842, 4.485, 9.515], [-1.278, 4.484, 9.512], [1.278, 4.484, 9.516], [-3.836, 3.888, 11.399], [-1.28, 3.888, 11.398], [1.275, 3.888, 11.399], [-2.557, 5.689, 12.582], [-2.557, 2.076, 12.582], [-0.002, 2.076, 12.582], [-3.836, 3.883, 13.844], [-1.28, 3.883, 13.844], [1.274, 3.883, 13.844], [-2.558, 5.688, 15.07], [-2.558, 2.075, 15.07], [-0.004, 2.075, 15.07], [-3.835, 3.882, 16.322], [-1.28, 3.882, 16.322], [1.275, 3.882, 16.322], [-2.558, 5.689, 17.518], [-2.558, 2.076, 17.518], [-0.003, 2.076, 17.518], [-3.837, 3.881, 18.772], [-1.282, 3.881, 18.772], [1.273, 3.881, 18.772]]}, "structure_relaxed_in_r2scan": {"lattice_angstrom": [[2.555, 3.613, 0.0], [-5.11, 3.613, 0.0], [1.288, 1.716, 32.658]], "species": ["Ni", "Ni", "Ni", "Ni", "Ni", "Ni", "V", "V", "V", "N", "N", "N", "B", "B", "B", "B", "N", "B", "B", "N", "N", "B", "N", "N", "B", "B", "N", "B", "B", "N", "B", "N", "N", "N", "N", "N", "B", "B", "B", "N", "N", "N", "B", "B", "B", "N", "N", "N", "B", "B", "B", "N", "N", "N", "B", "B", "B", "N", "N", "N", "B", "B", "B", "N", "N", "N", "B", "B", "B", "N", "N", "B", "N", "B", "B", "N", "N", "N", "B", "B", "B", "B", "B", "B", "N", "N", "N", "N", "B", "N", "N", "B", "B", "B", "B", "B", "N", "N", "N", "V", "V", "V", "Ni", "Ni", "Ni", "Ni", "Ni", "Ni", "V", "V", "V", "Ni", "Ni", "Ni", "Ni", "Ni", "Ni", "V", "V", "V"], "cartesian_positions_angstrom": [[-3.872, 4.292, -12.602], [-1.317, 4.292, -12.602], [1.238, 4.292, -12.602], [-2.587, 6.107, -11.321], [-2.587, 2.494, -11.321], [-0.032, 2.494, -11.321], [-3.827, 4.303, -10.184], [-1.272, 4.303, -10.184], [1.283, 4.303, -10.184], [-3.833, 4.483, -8.231], [-1.277, 4.484, -8.232], [1.277, 4.483, -8.231], [0.001, 0.098, -8.198], [-2.554, 3.712, -8.198], [0.0, 3.711, -8.198], [1.277, 1.822, -7.033], [-2.555, 6.308, -7.043], [-1.278, 5.434, -7.032], [-1.277, 1.824, -7.034], [-2.556, 2.694, -7.044], [0.001, 2.696, -7.042], [0.001, 0.006, -5.744], [-3.834, 4.522, -5.742], [-1.279, 4.519, -5.741], [-2.557, 3.62, -5.746], [0.001, 3.622, -5.743], [-1.276, 0.908, -5.744], [1.276, 1.808, -4.468], [-1.277, 5.421, -4.468], [-2.555, 6.324, -4.473], [-1.279, 1.806, -4.47], [-2.554, 2.712, -4.474], [-0.002, 2.711, -4.474], [-1.278, 4.517, -3.194], [-3.832, 4.517, -3.194], [-1.278, 0.903, -3.194], [-2.555, 3.613, -3.194], [-5.11, 3.613, -3.194], [0.0, 3.613, -3.194], [-2.555, 2.71, -1.916], [-2.555, 6.323, -1.916], [0.0, 2.71, -1.916], [-1.278, 5.42, -1.916], [1.278, 1.807, -1.916], [-1.278, 1.807, -1.916], [-1.278, 4.517, -0.639], [-3.832, 4.517, -0.639], [-1.278, 0.903, -0.639], [-2.555, 3.613, -0.639], [0.0, 0.0, -0.639], [0.0, 3.613, -0.639], [-2.555, 2.71, 0.639], [-2.555, 6.323, 0.639], [0.0, 2.71, 0.639], [-1.278, 5.42, 0.639], [-3.832, 5.42, 0.639], [-1.278, 1.807, 0.639], [-1.278, 4.517, 1.916], [-3.832, 4.517, 1.916], [-1.278, 0.903, 1.916], [-2.555, 3.613, 1.916], [-5.11, 3.613, 1.916], [0.0, 3.613, 1.916], [-2.555, 2.71, 3.194], [-2.555, 6.323, 3.194], [0.0, 2.71, 3.194], [-1.278, 5.42, 3.194], [1.278, 1.807, 3.194], [-1.278, 1.807, 3.194], [-1.276, 4.516, 4.468], [-1.279, 0.899, 4.466], [-2.551, 3.611, 4.471], [-3.826, 4.515, 4.468], [-0.002, 3.611, 4.47], [0.003, 0.004, 4.466], [-2.56, 2.709, 5.75], [0.0, 2.71, 5.749], [-2.554, 6.328, 5.743], [-1.281, 5.418, 5.746], [-1.28, 1.809, 5.738], [1.28, 1.809, 5.743], [-2.558, 3.621, 7.017], [0.002, 3.622, 7.016], [-5.114, 3.618, 7.017], [-1.278, 0.912, 7.014], [-1.278, 4.517, 7.02], [-3.838, 4.518, 7.015], [-2.554, 2.699, 8.316], [-1.277, 5.44, 8.308], [-2.557, 6.31, 8.318], [-0.001, 2.699, 8.315], [-1.277, 1.825, 8.308], [1.275, 1.823, 8.307], [-2.557, 3.716, 9.472], [-0.001, 0.104, 9.473], [-0.001, 3.716, 9.472], [-3.834, 4.49, 9.51], [-1.28, 4.488, 9.508], [1.276, 4.49, 9.51], [-3.831, 4.237, 11.454], [-1.275, 4.239, 11.454], [1.28, 4.236, 11.454], [-2.583, 6.033, 12.601], [-2.582, 2.42, 12.601], [-0.028, 2.42, 12.601], [-3.866, 4.214, 13.878], [-1.311, 4.214, 13.878], [1.244, 4.214, 13.878], [-2.582, 6.012, 15.109], [-2.582, 2.399, 15.109], [-0.027, 2.399, 15.109], [-3.856, 4.201, 16.372], [-1.301, 4.2, 16.372], [1.254, 4.201, 16.372], [-2.578, 6.006, 17.564], [-2.578, 2.393, 17.564], [-0.023, 2.393, 17.564], [-3.858, 4.198, 18.826], [-1.303, 4.198, 18.826], [1.252, 4.198, 18.826]]}}, {"contact_face": "(010)", "contact_strains_percent": [2.2, -4.1], "area_angstrom2": 36.9, "formula": "B64N64Ni32V16", "electron_barrier_eV": 3.04, "hole_barrier_eV": 2.74, "interface_energy_J_per_m2": 3.45, "k_mesh": [6, 4, 1], "largest_force_eV_per_angstrom": 0.291, "relaxation_settled": true, "thickest_mixed_layer_angstrom": 0.0, "contact_atoms": 48, "contact_atoms_over_3.6_angstrom_from_the_semiconductors": 36, "structure_from_the_learned_potential": {"lattice_angstrom": [[5.11, 0.0, 0.0], [0.0, 7.227, 0.0], [-0.01, -1.805, 35.123]], "species": ["Ni", "Ni", "Ni", "Ni", "V", "V", "V", "V", "Ni", "Ni", "Ni", "Ni", "N", "N", "B", "B", "B", "B", "N", "N", "N", "N", "N", "B", "B", "B", "N", "B", "N", "N", "N", "N", "B", "B", "B", "B", "N", "B", "B", "N", "B", "B", "N", "N", "B", "N", "B", "B", "N", "N", "N", "B", "N", "N", "N", "N", "B", "B", "B", "B", "N", "N", "N", "N", "B", "B", "B", "B", "N", "N", "N", "N", "B", "B", "B", "B", "N", "N", "N", "N", "B", "B", "B", "B", "N", "N", "N", "N", "B", "B", "B", "B", "N", "N", "N", "N", "B", "B", "B", "B", "B", "N", "B", "N", "N", "B", "N", "B", "B", "N", "N", "N", "B", "N", "B", "B", "B", "B", "B", "B", "N", "N", "N", "N", "B", "B", "B", "N", "B", "N", "N", "N", "N", "N", "B", "B", "B", "B", "N", "N", "Ni", "Ni", "Ni", "Ni", "V", "V", "V", "Ni", "Ni", "V", "Ni", "Ni", "V", "V", "Ni", "Ni", "Ni", "Ni", "V", "V", "Ni", "Ni", "Ni", "Ni", "V", "V", "Ni", "Ni", "Ni", "Ni", "V", "V", "Ni", "Ni", "Ni", "Ni"], "cartesian_positions_angstrom": [[1.284, 1.379, -13.106], [3.839, 1.379, -13.106], [1.282, 3.864, -13.101], [3.837, 3.864, -13.101], [1.283, 6.246, -13.113], [3.838, 6.246, -13.113], [5.118, 2.619, -11.416], [2.563, 2.618, -11.415], [2.553, 4.983, -11.258], [5.108, 4.983, -11.259], [2.562, 0.259, -11.227], [5.116, 0.259, -11.228], [2.563, 6.276, -9.602], [0.015, 6.279, -9.606], [3.845, 5.482, -9.502], [1.287, 5.475, -9.503], [3.84, 1.866, -9.494], [1.28, 1.858, -9.495], [5.117, 2.677, -9.475], [2.556, 2.669, -9.472], [3.836, 0.858, -8.315], [1.278, 0.857, -8.308], [3.826, 4.507, -8.302], [2.558, -0.011, -8.296], [5.112, -0.013, -8.298], [5.105, 3.617, -8.281], [1.273, 4.503, -8.3], [2.553, 3.616, -8.284], [2.554, 6.316, -7.019], [5.105, 6.313, -7.022], [5.108, 2.695, -7.01], [2.555, 2.697, -7.01], [1.277, 1.794, -6.996], [3.832, 1.791, -7.001], [3.83, 5.413, -7.002], [1.276, 5.417, -7.002], [3.829, 0.898, -5.74], [2.557, 3.607, -5.729], [0.005, 3.605, -5.731], [1.278, 0.891, -5.742], [2.557, -0.002, -5.73], [5.106, -0.001, -5.733], [3.837, 4.512, -5.741], [1.279, 4.514, -5.744], [1.278, 5.42, -4.46], [-0.003, 2.71, -4.463], [3.832, 1.808, -4.458], [3.828, 5.423, -4.458], [2.555, 2.71, -4.461], [2.55, 6.327, -4.467], [-0.001, 6.323, -4.468], [1.278, 1.81, -4.461], [3.832, 4.517, -3.194], [3.832, 0.903, -3.194], [1.278, 4.517, -3.194], [1.278, 0.903, -3.194], [0.0, 0.0, -3.194], [0.0, 3.613, -3.194], [2.555, 0.0, -3.194], [2.555, 3.613, -3.194], [0.0, 6.323, -1.916], [0.0, 2.71, -1.916], [2.555, 6.323, -1.916], [2.555, 2.71, -1.916], [1.278, 1.807, -1.916], [1.278, 5.42, -1.916], [3.832, 1.807, -1.916], [3.832, 5.42, -1.916], [1.278, 0.903, -0.639], [1.278, 4.517, -0.639], [3.832, 0.903, -0.639], [3.832, 4.517, -0.639], [2.555, 3.613, -0.639], [2.555, 7.227, -0.639], [5.11, 3.613, -0.639], [5.11, 7.227, -0.639], [2.555, 2.71, 0.639], [2.555, 6.323, 0.639], [0.0, 2.71, 0.639], [0.0, 6.323, 0.639], [3.832, 5.42, 0.639], [3.832, 1.807, 0.639], [1.278, 5.42, 0.639], [1.278, 1.807, 0.639], [3.832, 4.517, 1.916], [3.832, 0.903, 1.916], [1.278, 4.517, 1.916], [1.278, 0.903, 1.916], [0.0, 0.0, 1.916], [0.0, 3.613, 1.916], [2.555, 0.0, 1.916], [2.555, 3.613, 1.916], [0.0, 6.323, 3.194], [0.0, 2.71, 3.194], [2.555, 6.323, 3.194], [2.555, 2.71, 3.194], [1.278, 1.807, 3.194], [1.278, 5.42, 3.194], [3.832, 1.807, 3.194], [3.832, 5.42, 3.194], [5.112, -0.001, 4.459], [3.834, 4.515, 4.465], [2.559, 3.611, 4.454], [1.279, 4.514, 4.469], [1.278, 0.905, 4.471], [5.111, 3.608, 4.463], [3.835, 0.906, 4.469], [2.557, -0.002, 4.469], [3.838, 5.422, 5.726], [2.558, 6.32, 5.753], [5.114, 6.325, 5.747], [5.109, 2.709, 5.753], [1.282, 5.42, 5.734], [2.552, 2.71, 5.745], [1.276, 1.808, 5.737], [3.833, 1.808, 5.738], [0.005, 3.611, 7.008], [2.559, 0.003, 7.006], [5.116, 0.004, 7.002], [2.56, 3.608, 7.003], [3.834, 4.513, 7.005], [1.284, 4.51, 7.012], [1.281, 0.898, 7.026], [3.838, 0.895, 7.026], [3.838, 5.445, 8.273], [1.282, 5.441, 8.279], [1.282, 1.804, 8.298], [5.116, 6.33, 8.3], [3.838, 1.802, 8.298], [2.56, 2.67, 8.307], [2.559, 6.331, 8.309], [0.002, 2.673, 8.315], [3.834, 4.495, 9.461], [1.278, 4.492, 9.465], [2.556, 3.682, 9.483], [0.001, 3.682, 9.488], [0.003, 0.078, 9.502], [2.555, 0.076, 9.508], [1.281, 0.87, 9.603], [3.831, 0.866, 9.601], [3.838, 2.068, 11.229], [1.283, 2.069, 11.229], [1.281, 6.798, 11.255], [3.837, 6.797, 11.255], [3.832, 4.428, 11.408], [1.277, 4.428, 11.409], [2.558, 0.829, 13.106], [2.554, 5.674, 13.092], [-0.001, 5.674, 13.092], [0.003, 0.829, 13.106], [0.0, 3.19, 13.101], [2.555, 3.19, 13.101], [3.832, 4.435, 14.884], [1.277, 4.435, 14.883], [3.833, 2.032, 14.89], [1.278, 2.032, 14.89], [3.831, 6.837, 14.884], [1.276, 6.837, 14.884], [2.554, 0.82, 16.672], [-0.001, 0.82, 16.672], [2.554, 5.651, 16.666], [-0.001, 5.651, 16.666], [2.553, 3.218, 16.667], [-0.002, 3.218, 16.667], [1.276, 4.432, 18.443], [3.831, 4.432, 18.443], [1.275, 2.038, 18.45], [3.83, 2.038, 18.45], [1.274, 6.831, 18.45], [3.829, 6.831, 18.45], [-0.004, 0.821, 20.232], [2.55, 0.821, 20.231], [-0.002, 5.644, 20.226], [2.552, 5.644, 20.226], [-0.005, 3.223, 20.232], [2.55, 3.223, 20.232]]}, "structure_relaxed_in_r2scan": {"lattice_angstrom": [[5.11, 0.0, 0.0], [0.0, 7.227, 0.0], [-0.001, -1.788, 35.164]], "species": ["Ni", "Ni", "Ni", "Ni", "V", "V", "V", "V", "Ni", "Ni", "Ni", "Ni", "N", "N", "B", "B", "B", "B", "N", "N", "N", "N", "N", "B", "B", "B", "N", "B", "N", "N", "N", "N", "B", "B", "B", "B", "N", "B", "B", "N", "B", "B", "N", "N", "B", "N", "B", "B", "N", "N", "N", "B", "N", "N", "N", "N", "B", "B", "B", "B", "N", "N", "N", "N", "B", "B", "B", "B", "N", "N", "N", "N", "B", "B", "B", "B", "N", "N", "N", "N", "B", "B", "B", "B", "N", "N", "N", "N", "B", "B", "B", "B", "N", "N", "N", "N", "B", "B", "B", "B", "B", "N", "B", "N", "N", "B", "N", "B", "B", "N", "N", "N", "B", "N", "B", "B", "B", "B", "B", "B", "N", "N", "N", "N", "B", "B", "B", "N", "B", "N", "N", "N", "N", "N", "B", "B", "B", "B", "N", "N", "Ni", "Ni", "Ni", "Ni", "V", "V", "V", "Ni", "Ni", "V", "Ni", "Ni", "V", "V", "Ni", "Ni", "Ni", "Ni", "V", "V", "Ni", "Ni", "Ni", "Ni", "V", "V", "Ni", "Ni", "Ni", "Ni", "V", "V", "Ni", "Ni", "Ni", "Ni"], "cartesian_positions_angstrom": [[1.277, 1.35, -13.117], [3.832, 1.35, -13.117], [1.277, 3.843, -13.113], [3.832, 3.843, -13.113], [1.277, 6.23, -13.134], [3.832, 6.23, -13.134], [5.109, 2.61, -11.409], [2.554, 2.61, -11.409], [2.554, 4.979, -11.272], [5.109, 4.978, -11.272], [2.555, 0.243, -11.237], [5.11, 0.243, -11.237], [2.553, 6.277, -9.611], [0.005, 6.277, -9.608], [3.834, 5.484, -9.513], [1.28, 5.474, -9.51], [3.829, 1.853, -9.511], [1.275, 1.851, -9.508], [5.107, 2.68, -9.47], [2.552, 2.68, -9.471], [3.83, 0.857, -8.319], [1.276, 0.854, -8.311], [3.838, 4.514, -8.307], [2.555, -0.014, -8.315], [5.106, -0.012, -8.312], [5.114, 3.624, -8.298], [1.284, 4.51, -8.298], [2.563, 3.621, -8.298], [2.553, 6.314, -7.025], [5.108, 6.314, -7.025], [5.11, 2.701, -7.014], [2.559, 2.701, -7.011], [1.279, 1.801, -7.02], [3.835, 1.796, -7.024], [3.831, 5.414, -7.02], [1.275, 5.417, -7.016], [3.839, 0.899, -5.743], [2.553, 3.606, -5.746], [-0.002, 3.604, -5.746], [1.282, 0.896, -5.744], [2.561, -0.002, -5.75], [5.114, -0.005, -5.749], [3.83, 4.513, -5.74], [1.275, 4.51, -5.743], [1.28, 5.417, -4.471], [-0.006, 2.711, -4.465], [3.828, 1.808, -4.468], [3.839, 5.423, -4.468], [2.553, 2.712, -4.466], [2.557, 6.321, -4.471], [0.008, 6.324, -4.468], [1.274, 1.811, -4.47], [3.832, 4.517, -3.194], [3.832, 0.903, -3.194], [1.278, 4.517, -3.194], [1.278, 0.903, -3.194], [0.0, 0.0, -3.194], [0.0, 3.613, -3.194], [2.555, 0.0, -3.194], [2.555, 3.613, -3.194], [0.0, 6.323, -1.916], [0.0, 2.71, -1.916], [2.555, 6.323, -1.916], [2.555, 2.71, -1.916], [1.278, 1.807, -1.916], [1.278, 5.42, -1.916], [3.832, 1.807, -1.916], [3.832, 5.42, -1.916], [1.278, 0.903, -0.639], [1.278, 4.517, -0.639], [3.832, 0.903, -0.639], [3.832, 4.517, -0.639], [2.555, 3.613, -0.639], [2.555, 7.227, -0.639], [5.11, 3.613, -0.639], [5.11, 7.227, -0.639], [2.555, 2.71, 0.639], [2.555, 6.323, 0.639], [0.0, 2.71, 0.639], [0.0, 6.323, 0.639], [3.832, 5.42, 0.639], [3.832, 1.807, 0.639], [1.278, 5.42, 0.639], [1.278, 1.807, 0.639], [3.832, 4.517, 1.916], [3.832, 0.903, 1.916], [1.278, 4.517, 1.916], [1.278, 0.903, 1.916], [0.0, 0.0, 1.916], [0.0, 3.613, 1.916], [2.555, 0.0, 1.916], [2.555, 3.613, 1.916], [0.0, 6.323, 3.194], [0.0, 2.71, 3.194], [2.555, 6.323, 3.194], [2.555, 2.71, 3.194], [1.278, 1.807, 3.194], [1.278, 5.42, 3.194], [3.832, 1.807, 3.194], [3.832, 5.42, 3.194], [5.112, 0.005, 4.466], [3.832, 4.516, 4.466], [2.556, 3.615, 4.465], [1.278, 4.514, 4.468], [1.279, 0.908, 4.475], [5.109, 3.615, 4.467], [3.834, 0.906, 4.473], [2.556, 0.004, 4.468], [3.834, 5.422, 5.738], [2.555, 6.327, 5.746], [5.111, 6.329, 5.742], [5.111, 2.714, 5.748], [1.277, 5.421, 5.742], [2.555, 2.714, 5.743], [1.278, 1.816, 5.747], [3.832, 1.815, 5.746], [-0.0, 3.622, 7.019], [2.556, 0.01, 7.018], [5.112, 0.011, 7.014], [2.555, 3.62, 7.015], [3.831, 4.524, 7.012], [1.279, 4.523, 7.015], [1.279, 0.906, 7.02], [3.834, 0.905, 7.019], [3.833, 5.451, 8.293], [1.278, 5.45, 8.296], [1.278, 1.812, 8.304], [5.111, 6.337, 8.298], [3.833, 1.81, 8.304], [2.556, 2.681, 8.31], [2.555, 6.336, 8.302], [-0.001, 2.681, 8.312], [3.833, 4.505, 9.463], [1.276, 4.503, 9.464], [2.555, 3.677, 9.505], [-0.0, 3.676, 9.506], [0.001, 0.078, 9.505], [2.553, 0.078, 9.507], [1.277, 0.878, 9.604], [3.832, 0.875, 9.602], [3.832, 2.069, 11.23], [1.277, 2.07, 11.231], [1.277, 6.805, 11.266], [3.832, 6.805, 11.265], [3.832, 4.437, 11.403], [1.277, 4.437, 11.403], [2.554, 0.829, 13.127], [2.554, 5.669, 13.106], [-0.001, 5.669, 13.106], [-0.001, 0.829, 13.127], [-0.001, 3.176, 13.11], [2.554, 3.176, 13.11], [3.832, 4.44, 14.9], [1.277, 4.44, 14.9], [3.832, 2.051, 14.908], [1.277, 2.051, 14.908], [3.832, 6.836, 14.905], [1.277, 6.836, 14.905], [2.554, 0.826, 16.687], [-0.001, 0.826, 16.687], [2.554, 5.658, 16.685], [-0.001, 5.658, 16.685], [2.554, 3.216, 16.687], [-0.001, 3.216, 16.687], [1.276, 4.439, 18.469], [3.831, 4.439, 18.469], [1.276, 2.045, 18.47], [3.831, 2.045, 18.47], [1.276, 6.829, 18.469], [3.831, 6.829, 18.469], [-0.001, 0.827, 20.257], [2.554, 0.827, 20.257], [-0.001, 5.664, 20.248], [2.554, 5.664, 20.248], [-0.001, 3.222, 20.251], [2.554, 3.222, 20.251]]}}], "notes_on_the_results": {"notes": ["the search could add or remove atoms at the chemical potentials given, as if from a reservoir, and the interface energy includes what that gained; had the two crystals been their only source, with pure elements left over, the same cells would give 3.61 J/m², or less if those elements reacted in turn"]}, "run_times": ["structure search with the learned potential PET-MAD, 5 runs (120 to 176 atoms): 870 to 1,243 s each on 16 vCPUs (AMD EPYC).", "r²SCAN relaxation in our DFT code, 2 runs (120 to 176 atoms): 683 to 720 s each on 16 vCPUs (Intel Xeon).", "r²SCAN single point in our DFT code (120 atoms): 490 s on 16 vCPUs (Intel Xeon).", "r²SCAN single point in our DFT code (176 atoms): 208 s on 16 vCPUs (Intel Xeon)."]}